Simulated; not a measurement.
{"film": "amorphous InGaZnO₄ of low density (4.75 g/cm³)", "defect": "one H in an oxygen vacancy", "series": "Single H atoms in oxygen vacancies in amorphous InGaZnO₄ of low density (4.75 g/cm³), from site to site", "method": "Plane-wave PAW DFT in our DFT code, at the one k-point (¼, ¼, ¼) and at the film's own fixed lattice. r²SCAN found the structures, with the middle of a smooth cutoff at 330 eV in the searches and then at 540 eV. HSE06, DD-PBE0 and HISS are single points at those structures, at 510 eV. DD-PBE0 has 1/ε∞ = 0.337 of exact exchange, by the film's calculated ε∞, and HISS is a double range-separated hybrid. An even number of electrons was relaxed without spin, and then tested for a lower magnetic state in r²SCAN, but in the hybrids only at saddles with a narrow gap. \"HSE06, relaxed\" is no single point, but has each structure converged again in HSE06. At each charge DFT relaxed starting structures about the site, and for a full shell that stayed there a learned potential proposed more. The lowest form at the site was taken, which needn't be the lowest in the cell. Where hops were searched, it then settled, step by step, into any lower minimum that it reaches with its electrons kept, either over less than 0.2 eV or, if that minimum is no hop away, by a way no higher than its lowest hop. Values are for the settled form unless they say otherwise. Only forms with the H on metal were searched, and a hydroxyl beside trapped electrons may lie lower. Further electrons count as the defect's if a metal within 4.2 Å of the H has a good share of them, so their trap may be a new bond beside it. Some starts at −1 moved metals or an O by 1 to 3 Å to make room for one, and how fast such a form arises is unknown. The learned potential followed up only the first round of those starts, and only where that gave a new or lower form. A formation energy has the Fermi level at the conduction edge, counts O from ½O₂ and H from ½H₂ at rest, and has Kumagai and Oba's correction for a charge's images. A level (q/q′) is the Fermi level at which those charges tie. Levels are counted from the same method's conduction edge in the perfect cell, with its atoms at rest, so a negative one is in the gap and a positive one in the band. That edge is at Γ, from a 2×2×2 mesh. Electrons that spread over more than a quarter of the atoms are the band's, and give no value. Atoms' shares and charges, lengths and harmonic wavenumbers are r²SCAN's. A free energy adds the ideal gas and three modes for each atom that comes or goes, and no other change in the film's vibrations or edges. To see whether the glass itself had relaxed, each full shell's form was undone, with any missing O put back in the best of up to 25 holes. A form one hop away wasn't, and may include such a gain. It's the end of one of the lowest few hops, and others may end lower. In, Ga and Zn count as bonded to O within 2.65, 2.35 and 2.5 Å, and to H within 2.45, 2.2 and 2.25. A bond to O is broken or made if it passes that by 0.15 Å on both sides. Coordinates are in Å from the O, the vacant site, the H or the middle of two H.", "film's_making": "The film is modelled by 8 cubic, periodic and stoichiometric cells of 168 atoms, with no surface and no hydrogen of their own. A learned potential cooled each from a melt, at 10 K/ps from 1,900 to 700 K, in a swollen box that it then released, which left it less dense, with wider voids. r²SCAN relaxed the cells to zero pressure, though a cube keeps a shear stress of about 1 GPa, and aged them: it put a vacancy (neutral, and +2) or a proton at each O, or a hydride beside each metal atom, relaxed, undid that and relaxed again, and kept any form that was over 0.04 eV lower with no O–O or metal–metal bond. A wider search can still find lower ones. A sputtered or ALD film isn't made so, and its structure may differ.", "known_errors": "At 34 sites r²SCAN's search was repeated with twice the effort and another seed. Of their 60 forms, 49 kept their energy within 0.05 eV. Seven came out lower, by up to 0.4 eV (about 30% of r²SCAN's gap), and four higher, by up to 0.75. Forms in five compositions were relaxed again in cells eight times as large, in r²SCAN at the lower cutoff and with no new search. Some bare vacancies then gave their electrons to the band, and fell by 0.4 to 1.5 eV (30% of r²SCAN's gap or more), so the small cell can hold forms that a film wouldn't. They were all three neutral ones whose filled level lay within 0.3 eV of the conduction edge, three of 13 from there to 0.7, and seven of nine at +1 within 0.6, but none of 13 deeper forms. With electrons kept at the defect, 39 levels moved by 0.05 eV (root mean square; 4% of that gap), and 81 formation energies by 0.06, but 20 others, in which more than five atoms move over 0.5 Å, by 0.18 (15%). At the same structures, 16 r²SCAN levels differed in VASP by 0.04 eV, and 40 formation energies by 0.07 (root mean squares; 3 and 5% of the gap). From each method's conduction edge, 29 levels lay on average 0.57 eV higher in r²SCAN than in the RPA with G₀W₀'s edge, and 0.40 higher in HSE06 (19 and 14% of G₀W₀'s gap). DD-PBE0's and HISS's differed from the RPA's by 2 and 5% of it (root mean squares), though their gaps are 17% wider. Those tests were made before starts that rearrange the film were added at −1. With about twice the starts, that form's energy then stayed within 0.05 eV at 11 of 16 sites, fell at two, by up to 0.7 eV (about half of r²SCAN's gap), and rose at three, by up to 0.5. In cells eight times as large, 20 forms with two electrons trapped beside one H were relaxed again too. Five of the nine whose filled level lay over r²SCAN's conduction edge or within 0.3 eV of it gave them to the band, but none of 11 deeper ones. With their electrons kept, their levels moved by 0.05 eV (root mean square; 3% of r²SCAN's gap). ", "lab_check": "We found no measured thermodynamic level or formation energy of this defect in an amorphous film, so those and their trends with composition are unchecked. In crystalline ZnO, r²SCAN makes H on an O site a shallow donor, as is observed. Five of hydrogen's harmonic wavenumbers in crystalline ZnO and In₂O₃ were 5.3% from measured ones in r²SCAN (root mean square, with the stretches' anharmonicity taken out), which just misses our bar of 5%. This defect's two were 8% low and 5% high. HSE06's gap of amorphous InGaZnO₄ is 21% under measured ones, and DD-PBE0's and HISS's are 8 to 9% over.", "cell": {"atoms": "In24 Ga24 Zn24 O96", "side_Å": 13.98, "film's_density_g/cm³": 4.75}, "site": "cell 8, site 99 (In2GaZn), an O that was chosen at random, apart from its cell's others, but its defect then led to a lower form of the cell, in which it needn't be a typical one", "that_O_in_the_perfect_film": {"its_metals_(and_how_many_O_each_has)": "Ga at 1.88 Å (4 O), In at 2.10 Å (5 O), In at 2.22 Å (6 O), Zn at 2.48 Å (5 O)", "Bader_charge_e": -1.31, "electron's_potential_energy_over_the_mean_at_O_eV": -0.01, "atoms_within_3.5_Å_xyz": "O 0.00 0.00 0.00; Ga -1.70 0.43 0.68; In 0.91 1.73 0.77; In 1.45 -1.28 -1.09; Zn -1.04 -0.33 -2.23; O -1.32 2.24 0.96; O -0.55 -2.14 -1.76; O -2.76 -0.05 -0.78; O 0.97 0.02 -2.79; O 2.97 0.01 -0.25; O 0.43 2.91 -1.03; O 0.64 1.35 2.81; O -2.28 -0.40 2.21; Zn 1.16 1.97 -2.55; O 2.16 -2.64 0.34"}, "cell's_gap_eV": {"r²SCAN": 1.49, "HSE06": 2.6, "DD-PBE0": 4.15, "HISS": 3.48, "HSE06, relaxed": 2.67}, "calculated_static_permittivity_in_the_correction": 8.0, "charges": [{"charge": "+1", "starting_structures": "25", "hydrogen_is": "H on metal", "hydrogen": [{"nearest_O_Å": 2.652, "its_metals": "Ga at 1.71 Å (3 O), In at 2.06 Å (5 O)", "Bader_charge_e": -0.48}], "from_the_chosen_site_Å": 0.44, "film's_change": {"furthest_move": "Zn by 0.48 Å", "bonds_made": "1 In–O and 1 Zn–O"}, "atoms_within_3.5_Å_xyz": "H 0.00 0.00 0.00; Ga -1.59 0.53 0.35; In 1.13 1.67 0.40; O -1.15 2.31 0.63; O -2.54 0.03 -1.17; In 1.87 -1.26 -1.76; O -2.18 -0.36 1.83; O -0.24 -1.98 -2.09; O 0.83 1.37 2.42; O 2.90 0.22 -0.58; O 0.54 2.66 -1.39; Zn -0.82 -0.38 -2.93; O 0.31 -1.80 2.83; Zn -1.45 -2.30 2.03; O 2.33 -2.49 -0.14; O -0.53 -3.31 0.68; O 1.20 0.10 -3.24; Ga 0.57 -0.11 3.44", "H's_wavenumbers_cm⁻¹": [1357, 1015, 666], "of_which_the_images'_correction_in_r²SCAN_eV": 0.15, "a_lower_form_one_hop_away": {"hop": "from H on metal to a hydroxyl"}, "to_add_for_a_free_energy_eV": {"for its O, against 0.2 bar of O₂": {"100 °C": -0.38}, "for its H, against 0.05 bar of H₂": {"100 °C": 0.3, "250 °C": 0.43}, "note": "Those two gases can't be in equilibrium together. In H₂, water sets a far lower potential for O, which wasn't calculated."}}, {"charge": "0", "starting_structures": "11, of which 6 gave electrons to the conduction band and 1 trapped their charge elsewhere in the film", "hydrogen_is": "H on metal", "hydrogen": [{"nearest_O_Å": 2.803, "its_metals": "In at 1.79 Å (4 O), In at 2.16 Å (5 O)", "Bader_charge_e": -0.44}], "trapped_electrons": {"of_the_highest_filled_level": "Ga with 3 O has 36% (and gains 0.49 e)"}, "from_the_chosen_site_Å": 0.56, "film's_change": {"furthest_move": "Ga by 1.01 Å", "move_over_0.5_Å": "1 Ga", "bonds_made": "1 Zn–O"}, "trapped_electrons'_Kohn–Sham_level_eV": {"r²SCAN": -0.06, "HSE06": -0.4, "DD-PBE0": -1.58, "HISS": -0.74, "HSE06, relaxed": -0.62}}, {"charge": "−1", "starting_structures": "71, of which 29 gave electrons to the conduction band, 18 were passed over, as undoing such a form left the glass itself lower, 4 trapped their charge elsewhere in the film and 1 went to another place or bonding", "hydrogen_is": "H on metal", "hydrogen": [{"nearest_O_Å": 2.563, "its_metals": "Ga at 1.57 Å (3 O)", "Bader_charge_e": -0.44}], "trapped_electrons": {"of_the_highest_filled_level": "In with 3 O has 28% (and gains 0.89 e), In with 5 O has 8% (and gains 0.24 e)", "closest_of_those_metals": "In–In at 3.08 Å, against 3.59 in the perfect film"}, "from_the_chosen_site_Å": 1.3, "film's_change": {"furthest_move": "O by 0.77 Å", "move_over_0.5_Å": "3 O and 1 In", "bonds_broken": "1 In–O", "bonds_made": "1 In–O and 1 Zn–O"}, "atoms_within_3.5_Å_xyz": "H 0.00 0.00 0.00; Ga -1.17 1.04 -0.07; Zn -0.99 -1.56 1.57; In 1.70 1.88 -0.14; O -2.06 0.41 1.47; O -0.11 -2.70 0.29; O 0.74 -1.11 2.42; O -2.14 0.68 -1.62; O -0.39 2.76 -0.29; O 0.20 -1.29 -2.49; O 1.18 2.04 1.93; Ga -0.64 -2.67 -1.44; In 2.37 -0.43 -2.06; Ga 1.00 0.60 3.01; O 2.80 -1.80 -0.48; Zn -0.34 0.30 -3.36", "H's_wavenumbers_cm⁻¹": [1891, 757, 629], "trapped_electrons'_Kohn–Sham_level_eV": {"r²SCAN": -0.23, "HSE06": -0.8, "DD-PBE0": -2.06, "HISS": -1.25, "HSE06, relaxed": -0.85}, "of_which_the_images'_correction_in_r²SCAN_eV": 0.12, "to_add_for_a_free_energy_eV": {"for its O, against 0.2 bar of O₂": {"100 °C": -0.38}, "note": "Those two gases can't be in equilibrium together. In H₂, water sets a far lower potential for O, which wasn't calculated."}}], "notes": ["Adding this defect and undoing it lowered the cell by 0.18 eV in r²SCAN, so the search began again from the lower cell, in which the chosen O may have moved, and all values are counted from that.", "At charge 0, in r²SCAN and HSE06, the highest filled level lies over the conduction edge or within 0.6 eV of it, so in a larger cell the band may take its electrons.", "At charge −1, in r²SCAN, the highest filled level lies over the conduction edge or within 0.3 eV of it, so in a larger cell the band may take its electrons.", "At charge −1, a start whose charge was trapped further off, and so doesn't count as this defect's, lay 0.2 eV lower in the search.", "A run of this site's repeat in the RPA or G₀W₀ failed, so what rests on it isn't given."], "note_on_the_runs": "A run of rough relaxations has up to four, with the time of all and the steps of the longest.", "run_times": ["rough r²SCAN relaxations of a search, in our DFT code, 31 runs (168 atoms): 61 to 817 s each on 8 vCPUs (AMD EPYC).", "relaxations with a learned potential, and not DFT, 4 runs (168 atoms): 3 to 9 s each on one shared H100.", "rough r²SCAN relaxations of a search, in our DFT code, 91 runs (168 atoms): 169 to 4,062 s each on 4 vCPUs (AMD EPYC, AMD EPYC 9755, Intel Xeon).", "r²SCAN relaxation and single point, in our DFT code, 6 runs (168 atoms): 263 to 618 s each on 8 vCPUs (AMD EPYC).", "rough r²SCAN relaxations of a search, in our DFT code, 15 runs (168 atoms): 10 to 36 s each on one H100.", "single points in HSE06, DD-PBE0, HISS, with the search for lower states, in our DFT code, 2 runs (168 atoms): 41 to 42 s each on one H200.", "HSE06 relaxation and single point, in our DFT code, 2 runs (168 atoms): 25 to 30 s each on one H200.", "r²SCAN force constants by finite differences, in our DFT code, 3 runs (168 atoms): 249 to 1,041 s each on 8 vCPUs (AMD EPYC, Intel Xeon).", "single points in HSE06, DD-PBE0, HISS, with the search for lower states, in our DFT code, 2 runs (168 atoms): 44 to 163 s each on one H100.", "HSE06 relaxation and single point, in our DFT code, 2 runs (168 atoms): 25 to 64 s each on one H100.", "the molecule O₂ in each method, in our DFT code (2 atoms): 75 s on one H200.", "the molecule H₂ in each method, in our DFT code (2 atoms): 55 s on one H200.", "single point with r²SCAN, then GW, in our DFT code (168 atoms): 48 s on one H100.", "single point with r²SCAN, then the RPA, in our DFT code (168 atoms): 136 s on one H200.", "single points in r²SCAN, HSE06, DD-PBE0, HISS, with the search for lower states, in our DFT code (168 atoms): 139 s on one H200.", "single points in HSE06, with the search for lower states, in our DFT code (168 atoms): 44 s on one H200."]}